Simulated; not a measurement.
{"formula": "C16H24Br2O8", "space_group": "P-1", "property": "spin–orbit splittings at the band edges", "method": {"name": "r²SCAN with spin–orbit coupling", "program": "dft", "known_error": "In our tests on 11 semiconductors with no atom heavier than tellurium, r²SCAN's split-off energies were typically 5% under the measured ones (in Carrier and Wei, arXiv:cond-mat/0403409), while its gaps are usually too narrow, and its spin splittings have had only one test against measurement (Sakano et al., arXiv:1205.3005)."}, "notes": ["The bands, and so the gap, were made self-consistent with spin–orbit coupling, with no atom moved.", "The crystal has an inversion, which with time reversal keeps every level twofold, so no band's spins are split.", "Coordinates of k are in the reciprocal axes of the conventional cell.", "The remaining notes are on the crystal's structure and ground state.", "In a crystal of molecules, the gap in r²SCAN+rVV10 was typically 35 to 45% narrower than by G₀W₀ in our tests."], "values": {"r²SCAN_gap_without_the_coupling_eV": 3.33, "r²SCAN_gap_with_the_coupling_eV": 3.33, "valence_top_at": "zone-boundary point k = (0.5, 0, −0.5)", "conduction_bottom_at": "near k = (0.29, −0.21, 0)", "valence_spin_splitting_meV": 0, "valence_spin_splitting_coefficient_α_eV_Å": 0, "conduction_spin_splitting_meV": 0, "conduction_spin_splitting_coefficient_α_eV_Å": 0}, "structure": {"cell": {"a": 7.581, "b": 7.99, "c": 8.943, "alpha": 115.59, "beta": 97.42, "gamma": 98.96}, "sites": [["C", "2i", 0.073, 0.0355, 0.1638], ["C", "2i", 0.099, 0.0851, 0.9215], ["C", "2i", 0.1765, 0.1222, 0.0868], ["C", "2i", 0.1649, 0.5933, 0.3673], ["C", "2i", 0.2071, 0.1863, 0.8436], ["C", "2i", 0.2783, 0.6877, 0.9614], ["C", "2i", 0.2992, 0.4903, 0.8514], ["C", "2i", 0.3642, 0.6858, 0.4539], ["H", "2i", 0.0819, 0.6979, 0.4116], ["H", "2i", 0.1148, 0.4756, 0.3943], ["H", "2i", 0.1341, 0.691, 0.9444], ["H", "2i", 0.1473, 0.5376, 0.2299], ["H", "2i", 0.2426, 0.4409, 0.7169], ["H", "2i", 0.3337, 0.7332, 0.0955], ["H", "2i", 0.3517, 0.788, 0.9255], ["H", "2i", 0.3482, 0.8849, 0.6762], ["H", "2i", 0.4201, 0.2209, 0.2472], ["H", "2i", 0.4177, 0.7966, 0.4193], ["H", "2i", 0.4406, 0.477, 0.8664], ["H", "2i", 0.4473, 0.5806, 0.4166], ["O", "2i", 0.1939, 0.3653, 0.9057], ["O", "2i", 0.2968, 0.1149, 0.7392], ["O", "2i", 0.3431, 0.2398, 0.1584], ["O", "2i", 0.3906, 0.7667, 0.6354], ["Br", "2i", 0.1732, 0.0774, 0.3852]], "relaxed_in": "r²SCAN+rVV10", "starting_structure": "a measured one from the Crystallography Open Database"}, "ground_state": {"method": "r²SCAN+rVV10", "program": "dft", "energy_above_hull_meV_per_atom": 201, "magnetic_order": "none"}, "notes_on_the_results": {"notes": ["Without the coupling, neither edge is a threefold level that lies clear of the other bands, so no split-off energy is given.", "The remaining notes are on the crystal's structure and ground state.", "Its volume ends 6% smaller than in the measured structure from which it began. The calculation leaves out thermal and zero-point expansion."]}, "run_times": {"this_property": ["r²SCAN single point, 2 runs (50 atoms): 8 s (3×3×3 k-mesh) and 15 s (96 k-points) on 16 vCPUs (AMD EPYC).", "r²SCAN single point with band energies, 3 runs (50 atoms, 3×3×3 k-mesh): from 10 s (bands at 15 k-points) to 18 s (bands at 94 k-points) on 16 vCPUs (AMD EPYC), summing to 39 s.", "r²SCAN+SOC single point with band energies (50 atoms, 3×3×3 k-mesh, with a search for the band edges over many further k-points): 37 s on 16 vCPUs (Intel Xeon).", "Together these used 26 vCPU-minutes."]}}